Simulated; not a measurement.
{"material": "amorphous SiO₂/largely crystalline HfO₂ with an oxide layer of 75% Zr and 25% Dy", "family": "dipole layers between amorphous silica and largely crystalline hafnia", "design": {"dopant": "Dy", "codopant": "Zr", "share": 75}, "added_cations_1e14_per_cm2": {"Dy": 1.81, "Zr": 5.44}, "method": "Learned potentials made this structure. NEP89 quenched the two films, and PET-MAD relaxed them, and then, with every mass set to 25 u, melted the middle of the stack at 5000 K, held it at 3200 K for 4.5 ps, cooled it to 1400 K in 9 ps and then to 100 K, and relaxed it. r²SCAN in our DFT code at 500 eV (PAW, Γ point, dipole correction) then relaxed it for up to 12 steps, towards 0.12 eV/Å. Atoms tagged 0 stayed where the potentials put them, and those tagged 2 moved as one body. The undoped stacks' and crystalline oxides' values were calculated beforehand in our DFT code, with the same PAW files. A threshold shift is the vacuum step of a blank, which is the same stack with a layer of HfO₂, less this stack's. The learned potential is poor for open 4f shells, so it melted Y in place of Dy, and only the DFT relaxation tells the two apart. There Dy is trivalent, with its 4f electrons held in the core, so their levels are left out of the gap.", "check_against_measurements": "This method missed its check: for six elements, differences between mean shifts were 0.32 V off, where 0.25 was allowed and predicting no change gives 0.44. That supports a large change's direction, and not its size. The other quantities are unchecked. Measured with Dy alone, in other stacks: about −0.25 V from a 1 nm cap, of which an unknown share reached the interface (Van Elshocht et al., Journal of Vacuum Science and Technology B 27, 209, 2009). No measured shift was compared for Zr.", "limits": "There is no silicon channel, gate metal or fixed charge, and the layer was put at the interface by hand. The potentials have no explicit long-range electrostatics. PET-MAD's energies favour large dipoles more than r²SCAN's do, so it probably exaggerates differences between layers. The slab's free faces can set its gap. The melt's height is fixed by an assumed volume for each oxide, which the added thickness mostly repeats.", "note": "This is one small glass. Its step scatters from glass to glass by 0.6 to 1.2 V, depending on the layer, so only the mean of many is a prediction. A state's shares are as our DFT code divides it among the atoms, and another division would give other shares.", "caution": "Some of these results are doubtful; see the notes after them.", "zero_of_the_shifts": "The blank only adds HfO₂ to HfO₂, which should shift nothing, yet its vacuum step lies 0.26 ± 0.05 V from that of the stack with no layer, for an unknown cause. So the zero of these shifts is unsure by about that much, and those from the blank were mostly more negative than the measured ones. This layer's mean shift is negative from the blank and positive from the stack with no layer, so the calculation doesn't show which way it moves a threshold.", "threshold_shift_of_all_cells_V": {"mean": -0.199, "standard_error": 0.063, "cells": 128, "mean_from_the_stack_with_no_layer": 0.065}, "r2SCAN": {"vacuum_step_hafnia_less_silica_eV": -1.946, "slab_gap_eV": 4.035, "highest_filled_state_shares": {"O": 0.94, "Si": 0.01, "Hf": 0.02, "Zr": 0.03, "Dy": 0.0}, "lowest_empty_state_shares": {"O": 0.4, "Si": 0.01, "Hf": 0.19, "Zr": 0.39, "Dy": 0.02}, "threshold_shift_V": 1.03, "largest_force_left_eV_per_angstrom": 0.095, "dopants": {"Dy": {"effective_coordination_number": 5.43, "oxygen_bond_angstrom": 2.278, "share_of_its_oxygens_on_Si": 0.45, "share_of_its_oxygens_on_Hf": 0.55}, "Zr": {"effective_coordination_number": 5.2, "oxygen_bond_angstrom": 2.085, "share_of_its_oxygens_on_Si": 0.36, "share_of_its_oxygens_on_Hf": 0.48}}, "Si_O_Si_bridges": 42, "oxygens_on_one_Si": 12, "O_O_bonds": 0}, "structure_from_the_learned_potentials": {"cell_angstrom": [10.5, 10.5, 30.0], "elements": "O O O O O O O O O O Si O O Si O Si O Si Si Si O O Si O Si Si O O O O O O O O O Si Si Si Si O O O O Si Si Si Si O O O O O O Si O Si Si Si O Si Si O O O Si O O O O O O O O O Hf O O Hf O O O O Hf Hf O Hf Hf O O O O O O O Hf Hf Hf O O O Hf O O O O Hf O O O O O Hf Hf O O O O Hf O O O Hf Hf O O Hf Hf O O O Hf O Hf O O Hf Hf O Hf O Hf O O O O O O O O Zr Zr O O Zr O Dy Zr O O O Zr O O O O Zr Dy", "tags": "11111101011001100110110011000111111010000000110010101101010001010100000021221212222211112112111112211221111222121222221121212211222221111121221111111111111111111111111", "positions_angstrom": [[2.103, 5.385, 12.73], [5.929, 0.538, 14.453], [10.105, 2.063, 11.544], [1.24, 0.504, 10.44], [10.334, 4.928, 11.322], [0.139, 3.591, 13.579], [4.453, 9.65, 7.184], [0.888, 0.983, 13.671], [8.537, 1.467, 6.735], [8.811, 7.053, 11.183], [3.728, 5.699, 12.683], [7.376, 3.233, 5.422], [0.946, 4.693, 7.424], [4.99, 3.521, 14.401], [5.897, 0.101, 11.004], [6.876, 3.673, 9.345], [5.668, 2.308, 6.947], [6.012, 9.223, 11.836], [1.062, 2.116, 10.69], [7.638, 4.477, 6.463], [7.699, 4.645, 10.416], [6.957, 2.126, 9.825], [7.037, 1.801, 6.207], [3.736, 7.984, 9.243], [3.366, 3.995, 16.877], [10.347, 10.253, 9.953], [4.227, 7.091, 6.836], [0.634, 2.072, 7.015], [2.06, 8.692, 7.317], [9.892, 8.522, 13.238], [4.65, 4.393, 13.084], [4.132, 6.094, 11.126], [9.31, 9.776, 11.067], [1.875, 3.064, 11.735], [7.433, 8.939, 12.548], [10.15, 5.696, 7.448], [8.897, 8.486, 11.987], [1.544, 3.213, 7.753], [5.978, 0.838, 9.594], [6.539, 0.26, 5.83], [0.088, 8.867, 9.149], [5.784, 6.479, 8.812], [7.687, 3.846, 7.961], [4.573, 2.698, 8.073], [4.894, 9.788, 14.45], [4.836, 7.065, 10.025], [0.469, 8.68, 7.567], [9.09, 5.178, 6.322], [5.848, 8.007, 10.818], [5.279, 3.87, 8.988], [3.988, 6.748, 13.855], [10.352, 9.984, 6.792], [6.583, 3.302, 14.648], [10.192, 2.025, 13.204], [9.738, 0.863, 8.922], [0.974, 4.316, 12.331], [5.798, 6.813, 7.205], [9.072, 5.59, 10.494], [4.536, 1.378, 9.029], [9.944, 0.983, 7.322], [3.575, 8.362, 7.654], [4.645, 0.68, 19.239], [6.461, 5.6, 6.376], [3.958, 2.301, 14.493], [6.073, 9.755, 7.047], [4.572, 4.407, 15.82], [9.519, 5.755, 8.941], [6.605, 8.215, 6.895], [3.15, 3.108, 7.412], [6.627, 10.364, 8.462], [1.504, 2.949, 9.341], [10.481, 7.232, 7.05], [4.569, 1.513, 22.761], [0.866, 7.877, 18.712], [1.067, 8.234, 24.15], [1.064, 9.488, 22.567], [7.867, 5.301, 18.95], [6.316, 5.649, 23.05], [6.078, 2.97, 20.146], [1.069, 6.762, 22.762], [6.315, 4.274, 24.52], [8.063, 9.49, 22.567], [9.816, 5.651, 23.05], [4.568, 2.982, 24.152], [6.411, 6.608, 16.995], [1.055, 3.97, 20.52], [9.842, 1.373, 19.42], [9.708, 5.359, 20.82], [8.066, 6.765, 22.76], [8.109, 7.909, 18.697], [2.805, 2.882, 20.575], [1.07, 4.236, 22.57], [6.388, 8.056, 20.811], [6.467, 0.136, 20.874], [2.606, 6.633, 18.884], [1.119, 9.148, 20.496], [2.792, 1.395, 19.068], [2.818, 1.834, 24.578], [2.816, 4.275, 24.528], [2.979, 8.18, 20.225], [7.976, 3.962, 20.497], [9.812, 1.836, 24.577], [2.818, 7.086, 24.578], [6.28, 5.357, 20.933], [8.309, 2.599, 19.038], [6.326, 6.74, 19.244], [0.84, 2.682, 18.704], [6.316, 9.526, 24.526], [8.067, 1.518, 22.752], [4.567, 6.764, 22.759], [2.751, 0.119, 20.86], [9.814, 0.4, 23.051], [4.458, 4.18, 20.379], [6.315, 7.083, 24.577], [9.816, 7.086, 24.576], [4.573, 9.489, 22.565], [4.564, 4.237, 22.569], [2.816, 0.4, 23.05], [9.814, 8.054, 20.646], [9.901, 2.794, 20.883], [1.066, 1.512, 22.767], [4.738, 9.464, 20.373], [4.568, 8.234, 24.15], [9.859, 0.073, 20.96], [2.817, 9.527, 24.519], [8.066, 2.984, 24.146], [6.556, 1.416, 18.772], [6.656, 2.662, 17.148], [8.067, 4.242, 22.564], [6.321, 1.833, 24.575], [8.066, 8.234, 24.151], [9.815, 4.277, 24.522], [6.319, 0.397, 23.049], [2.701, 5.435, 20.848], [1.013, 0.008, 18.948], [9.705, 6.575, 19.096], [8.086, 9.222, 20.475], [0.648, 0.457, 16.125], [1.066, 2.985, 24.154], [3.352, 10.036, 14.889], [2.817, 5.647, 23.055], [9.812, 9.527, 24.522], [0.936, 5.274, 18.943], [4.536, 5.789, 19.039], [3.092, 7.977, 17.363], [6.316, 0.259, 17.088], [8.243, 0.083, 18.909], [8.306, 9.898, 15.799], [5.546, 8.662, 15.467], [0.34, 4.044, 17.084], [1.585, 9.349, 17.157], [9.662, 5.68, 17.142], [9.306, 3.139, 16.42], [6.924, 8.879, 17.002], [3.783, 3.248, 18.257], [4.342, 6.827, 15.927], [7.284, 1.425, 15.508], [2.691, 5.456, 17.096], [0.435, 8.469, 15.869], [2.848, 0.671, 17.199], [2.368, 1.263, 15.202], [4.846, 9.252, 12.931], [2.094, 3.218, 16.171], [5.522, 8.616, 18.598], [8.93, 1.396, 14.025], [10.032, 9.858, 14.756], [7.599, 4.583, 16.717]]}, "structure_after_r2SCAN": {"cell_angstrom": [10.5, 10.5, 30.0], "elements": "O O O O O O O O O O Si O O Si O Si O Si Si Si O O Si O Si Si O O O O O O O O O Si Si Si Si O O O O Si Si Si Si O O O O O O Si O Si Si Si O Si Si O O O Si O O O O O O O O O Hf O O Hf O O O O Hf Hf O Hf Hf O O O O O O O Hf Hf Hf O O O Hf O O O O Hf O O O O O Hf Hf O O O O Hf O O O Hf Hf O O Hf Hf O O O Hf O Hf O O Hf Hf O Hf O Hf O O O O O O O O Zr Zr O O Zr O Dy Zr O O O Zr O O O O Zr Dy", "tags": "11111101011001100110110011000111111010000000110010101101010001010100000021221212222211112112111112211221111222121222221121212211222221111121221111111111111111111111111", "positions_angstrom": [[2.034, 5.427, 12.699], [5.821, 0.621, 14.301], [10.029, 2.141, 11.469], [1.196, 0.515, 10.481], [10.29, 4.955, 11.306], [0.081, 3.625, 13.548], [4.453, 9.65, 7.184], [0.767, 1.016, 13.563], [8.537, 1.467, 6.735], [8.752, 7.064, 11.162], [3.652, 5.748, 12.614], [7.376, 3.233, 5.422], [0.946, 4.693, 7.424], [4.912, 3.604, 14.306], [5.895, 0.093, 10.994], [6.876, 3.673, 9.345], [5.668, 2.308, 6.947], [5.978, 9.214, 11.814], [1.018, 2.134, 10.676], [7.638, 4.477, 6.463], [7.673, 4.66, 10.413], [6.958, 2.126, 9.825], [7.037, 1.801, 6.207], [3.736, 7.984, 9.243], [3.27, 4.109, 16.734], [10.33, 10.249, 9.952], [4.227, 7.091, 6.836], [0.634, 2.072, 7.015], [2.06, 8.692, 7.317], [9.847, 8.525, 13.201], [4.563, 4.434, 12.977], [4.057, 6.106, 11.064], [9.256, 9.783, 11.038], [1.822, 3.075, 11.739], [7.39, 8.943, 12.551], [10.15, 5.696, 7.448], [8.845, 8.494, 11.957], [1.544, 3.213, 7.753], [5.978, 0.838, 9.594], [6.539, 0.26, 5.83], [0.088, 8.867, 9.149], [5.784, 6.479, 8.812], [7.687, 3.846, 7.961], [4.573, 2.698, 8.073], [4.778, 9.88, 14.335], [4.826, 7.062, 10.007], [0.469, 8.68, 7.567], [9.09, 5.178, 6.322], [5.842, 7.976, 10.824], [5.279, 3.87, 8.988], [3.924, 6.797, 13.776], [10.352, 9.984, 6.792], [6.505, 3.39, 14.519], [10.089, 2.086, 13.124], [9.738, 0.863, 8.922], [0.924, 4.344, 12.302], [5.798, 6.813, 7.205], [9.035, 5.608, 10.476], [4.536, 1.378, 9.029], [9.944, 0.983, 7.322], [3.575, 8.362, 7.654], [4.523, 0.829, 19.102], [6.461, 5.6, 6.376], [3.888, 2.383, 14.441], [6.073, 9.755, 7.047], [4.501, 4.519, 15.706], [9.519, 5.755, 8.941], [6.605, 8.215, 6.895], [3.15, 3.108, 7.412], [6.627, 10.364, 8.462], [1.504, 2.949, 9.341], [10.481, 7.232, 7.05], [4.448, 1.677, 22.606], [0.759, 8.03, 18.587], [0.946, 8.398, 23.995], [0.943, 9.652, 22.412], [7.745, 5.443, 18.802], [6.194, 5.814, 22.895], [5.948, 3.133, 19.999], [0.948, 6.927, 22.608], [6.194, 4.439, 24.365], [7.942, 9.654, 22.412], [9.695, 5.815, 22.895], [4.447, 3.146, 23.997], [6.321, 6.749, 16.879], [0.939, 4.128, 20.365], [9.724, 1.542, 19.262], [9.588, 5.52, 20.665], [7.945, 6.93, 22.605], [7.988, 8.06, 18.56], [2.687, 3.045, 20.428], [0.948, 4.401, 22.415], [6.278, 8.21, 20.674], [6.358, 0.3, 20.719], [2.49, 6.777, 18.745], [0.997, 9.312, 20.348], [2.671, 1.544, 18.924], [2.697, 1.999, 24.423], [2.695, 4.44, 24.374], [2.868, 8.35, 20.072], [7.849, 4.117, 20.35], [9.69, 2.0, 24.422], [2.697, 7.25, 24.423], [6.164, 5.516, 20.786], [8.171, 2.742, 18.928], [6.211, 6.884, 19.107], [0.74, 2.842, 18.555], [6.195, 9.69, 24.371], [7.946, 1.682, 22.597], [4.445, 6.929, 22.604], [2.619, 0.285, 20.716], [9.693, 0.564, 22.896], [4.34, 4.326, 20.228], [6.194, 7.248, 24.422], [9.695, 7.25, 24.421], [4.451, 9.653, 22.41], [4.442, 4.402, 22.414], [2.695, 0.564, 22.895], [9.692, 8.218, 20.496], [9.796, 2.951, 20.732], [0.944, 1.677, 22.612], [4.62, 9.614, 20.22], [4.447, 8.398, 23.995], [9.736, 0.243, 20.803], [2.696, 9.691, 24.364], [7.945, 3.148, 23.991], [6.432, 1.563, 18.618], [6.575, 2.798, 17.007], [7.945, 4.406, 22.409], [6.2, 1.997, 24.42], [7.944, 8.399, 23.996], [9.694, 4.442, 24.367], [6.198, 0.562, 22.895], [2.578, 5.6, 20.695], [0.902, 0.167, 18.807], [9.589, 6.733, 18.945], [7.967, 9.387, 20.322], [0.536, 0.557, 16.009], [0.945, 3.15, 24.0], [3.231, 10.141, 14.753], [2.696, 5.812, 22.9], [9.69, 9.691, 24.368], [0.816, 5.434, 18.789], [4.422, 5.937, 18.89], [2.989, 8.093, 17.228], [6.191, 0.401, 16.944], [8.13, 0.234, 18.746], [8.192, 9.986, 15.674], [5.418, 8.78, 15.38], [0.261, 4.219, 16.923], [1.492, 9.472, 17.032], [9.541, 5.835, 17.003], [9.235, 3.278, 16.328], [6.814, 9.016, 16.88], [3.688, 3.376, 18.12], [4.268, 6.926, 15.84], [7.16, 1.531, 15.366], [2.592, 5.568, 16.965], [0.351, 8.56, 15.771], [2.747, 0.808, 17.061], [2.261, 1.372, 15.075], [4.764, 9.258, 12.854], [2.0, 3.338, 16.027], [5.404, 8.767, 18.472], [8.82, 1.484, 13.936], [9.932, 9.932, 14.65], [7.519, 4.735, 16.584]]}, "notes_on_the_results": {"known_limit": "Where our DFT code holds a lanthanide's 4f shell in the core, it uses pslibrary's PAW files with an added f projector. That projector was set by agreement with VASP, so a repeat in VASP isn't wholly independent. "}, "run_times": ["melt and quench of 2 cells with the learned potential PET-MAD, 64 runs (167 atoms): 2,020 to 5,222 s each on 4 vCPUs (AMD EPYC, Intel Xeon).", "r²SCAN relaxation in our DFT code, 128 runs (167 atoms): 122 to 805 s each on 16 vCPUs (AMD EPYC, Intel Xeon).", "HSE06 single point in our DFT code, 4 runs (167 atoms): 458 to 646 s each on 16 vCPUs (AMD EPYC)."]}